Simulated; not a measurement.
{"formula": "H5IO6", "space_group": "P2_1/c", "property": "band gap", "method": {"name": "HSE06, without phonons or spin–orbit coupling, but for the values that name the coupling", "program": "dft", "known_error": "In our tests on crystals of molecules or rare-gas atoms, HSE06's gap was 2 to 4.6 eV narrower than our G₀W₀'s and 3.8 narrower than one measured band gap, though 0.3 above one edge of absorption."}, "notes": ["HSE06's band edges were sought on its k-mesh, at points where the ground state's bands lie at or near their edges, and where its own levels pointed to a narrower gap. So a place that symmetry doesn't fix is usually taken from those bands, and is only rough.", "The change that spin–orbit coupling makes to the gap is from HSE06 made self-consistent with it.", "Coordinates of k are in the reciprocal axes of the conventional cell."], "structure": {"cell": {"a": 4.888, "b": 18.227, "c": 5.556, "beta": 120.21}, "sites": [["H", "4e", 0.0106, 0.2401, 0.2315], ["H", "4e", 0.1459, 0.0583, 0.1446], ["H", "4e", 0.3428, 0.4998, 0.157], ["H", "4e", 0.3987, 0.1338, 0.8755], ["H", "4e", 0.4546, 0.6907, 0.0174], ["I", "4e", 0.139, 0.6211, 0.1661], ["O", "4e", 0.0824, 0.5655, 0.4257], ["O", "4e", 0.1356, 0.1977, 0.345], ["O", "4e", 0.1945, 0.0804, 0.6337], ["O", "4e", 0.2248, 0.6808, 0.9283], ["O", "4e", 0.4372, 0.5504, 0.1877], ["O", "4e", 0.4776, 0.6698, 0.4663]], "relaxed_in": "r²SCAN+rVV10", "starting_structure": "a measured one from the Crystallography Open Database"}, "values": {"band_gap_eV": 4.68, "gap_type": "indirect", "valence_top_at": "near k = (0.24, 0.03, 0.35)", "conduction_bottom_at": "Γ", "least_direct_gap_eV": 4.75, "least_direct_gap_at": "Γ", "band_gap_with_spin_orbit_eV": 4.69, "least_direct_gap_with_spin_orbit_eV": 4.76}, "ground_state": {"method": "r²SCAN+rVV10", "program": "dft", "energy_above_hull_meV_per_atom": 35, "band_gap_eV": 3.37, "band_gap_with_spin_orbit_eV": 3.38, "magnetic_order": "none"}, "run_times": {"this_property": ["HSE06 single point with band energies, 2 runs (48 atoms): 20 s (12 k-points, bands at 1 k-point) and 45 s (15 k-points, bands at 9 k-points) on 16 vCPUs (AMD EPYC).", "HSE06+SOC single point with band energies (48 atoms, 12 k-points, bands at 1 k-point): 5.1 min on 32 vCPUs (Intel Xeon).", "Together these used 3.0 vCPU-hours."]}}